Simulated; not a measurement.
{"series": "Films of Pt2CuIn (space group P4/mmm) with diffuse faces", "what_changes": "the face and the current's direction", "about": "These values are gathered from the members' own records, and the series may have further members that aren't given here. A pair of members is compared in the methods that have both. The methods disagree on it if two put it in opposite orders, each by more than any stated margin, and it's otherwise too close to tell if one is within that margin. Signs are counted likewise. A percentage is null where the mean size is within the margin. Agreement between methods doesn't show that they're right.", "quantities": [{"quantity": "the resistivity at 10 nm and 295 K, in µΩ cm", "methods_and_checks": ["Plane-wave PAW DFT, on perfect crystals, each at its functional's own 0 K lattice. Each film or square line is a flawless single crystal at 295 K, with the bulk's bands, and with walls that are assumed to scatter every electron diffusely. Grain boundaries, liners, surface states and confinement are left out, so the narrowest widths only show that model's limit. It's solved in the relaxation-time approximation, in which each state takes the transport time of the nearest patch of the Fermi surface in the bulk's full Boltzmann solution for scattering by phonons. A mean is over 192 evenly spread orientations, as for long grains in series. This model passed its lab check on elemental metals' films. With diffuse faces the main method differed from 16 measured rises in resistivity of thin single-crystal films, of 6 elemental metals and nearly all from one laboratory, by 39% on average (12 too low), where our limit for passing is 50%, and gave about half of the one magnet's. It differed from 12 less certain values by a factor of 1.5 on average. An earlier study of this model missed a stricter limit on more films. Lines are unchecked. No compound has a firm check. The indices count a conventional cell whose a, b and c are 4.04, 4.04 and 3.78 Å."], "members": [{"member": "(001), with the current along [100]", "r²SCAN": 17.9, "PBEsol": 17.6, "RPBE": 20.7, "r²SCAN with spin–orbit coupling": 18.9}, {"member": "(001), with the current at right angles to [100]", "r²SCAN": 17.9, "PBEsol": 17.6, "RPBE": 20.7, "r²SCAN with spin–orbit coupling": 18.9}, {"member": "(100), with the current along [001]", "r²SCAN": 10.1, "PBEsol": 10.3, "RPBE": 11.5, "r²SCAN with spin–orbit coupling": 10.8}, {"member": "(100), with the current at right angles to [001]", "r²SCAN": 16.7, "PBEsol": 17.3, "RPBE": 19.1, "r²SCAN with spin–orbit coupling": 18.8}, {"member": "(110), with the current along [001]", "r²SCAN": 9.34, "PBEsol": 9.45, "RPBE": 10.8, "r²SCAN with spin–orbit coupling": 10.1}, {"member": "(110), with the current at right angles to [001]", "r²SCAN": 17.5, "PBEsol": 17.1, "RPBE": 20.3, "r²SCAN with spin–orbit coupling": 19.5}, {"member": "(101), with the current along [010]", "r²SCAN": 17.9, "PBEsol": 18.0, "RPBE": 20.6, "r²SCAN with spin–orbit coupling": 19.8}, {"member": "(101), with the current at right angles to [010]", "r²SCAN": 15.8, "PBEsol": 15.8, "RPBE": 18.1, "r²SCAN with spin–orbit coupling": 17.4}, {"member": "(111), with the current along [10-1]", "r²SCAN": 14.6, "PBEsol": 14.6, "RPBE": 16.8, "r²SCAN with spin–orbit coupling": 15.9}, {"member": "(111), with the current at right angles to [10-1]", "r²SCAN": 16.8, "PBEsol": 16.7, "RPBE": 19.3, "r²SCAN with spin–orbit coupling": 18.3}], "agreement": {"margin": 0.2, "all methods": {"on_each_member's_sign": {"agree": 10, "disagree": 0}, "on_each_pair's_order": {"agree": 36, "disagree": 2, "too_close_to_tell": 7}}, "PBEsol against r²SCAN": {"on_each_member's_sign": {"agree": 10, "disagree": 0}, "on_each_pair's_order": {"agree": 40, "disagree": 0, "too_close_to_tell": 5}, "mean_difference": -0.009, "mean_absolute_difference_as_percent_of_the_mean_size": 1.4, "mean_absolute_difference_in_changes_between_members_as_percent_of_their_mean_size": 9.9}, "RPBE against r²SCAN": {"on_each_member's_sign": {"agree": 10, "disagree": 0}, "on_each_pair's_order": {"agree": 41, "disagree": 0, "too_close_to_tell": 4}, "mean_difference": 2.34, "mean_absolute_difference_as_percent_of_the_mean_size": 15.1, "mean_absolute_difference_in_changes_between_members_as_percent_of_their_mean_size": 17.1}, "r²SCAN with spin–orbit coupling against r²SCAN": {"on_each_member's_sign": {"agree": 10, "disagree": 0}, "on_each_pair's_order": {"agree": 37, "disagree": 2, "too_close_to_tell": 6}, "mean_difference": 1.39, "mean_absolute_difference_as_percent_of_the_mean_size": 9.0, "mean_absolute_difference_in_changes_between_members_as_percent_of_their_mean_size": 18.1}}}]}